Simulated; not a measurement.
{"formula": "YZn3N3", "space_group": "P6_3/mmc", "property": "point defect", "of": {"defect": "Al on Zn's site", "site": ["Zn", "2c", "1/3", "2/3", 0.25]}, "method": {"name": "HSE06 supercell at one k-point, with the atoms held where r²SCAN left them after a search in PBEsol, and corrected for its size", "program": "VASP 6.6.1, with our DFT code for the band gap and the permittivities, and pydefect 0.10.1 for the correction", "known_error": "Twenty donors' levels were 0.13 eV from measured ones on average, but the eight deeper than 0.1 eV were 0.3 off and the worst 1.2."}, "notes": ["Charges from +1 to −1 were calculated, in a supercell of 126 atoms whose images lie 10.2 Å apart. There, at one mean-value k-point, away from Γ, VASP relaxed twelve defect structures with PBEsol, and then, with r²SCAN, the best at each charge that the defect held. A relaxation stops, often at its first step in the second functional, once it is predicted to gain under 4 meV more in the first or 8 meV in the second, and that gain is counted. One that runs out of steps may have up to 50 meV left. The size correction (after Kumagai and Oba) uses a static permittivity of 21 to 22 by axis. Of two sites it is on the one that is lowest at a charge of +1, by 0.33 eV in PBEsol. Its other charges were started only there, and on another site its levels may differ.", "Only the nearest neighbours are listed, so longer bonds may be left out.", "A shallow level's depth isn't the hybrid's own, since the model takes its mass and permittivity from the study in r²SCAN."], "caution": "Some of these results are doubtful; see the notes after them.", "structure": {"cell": {"a": 3.4, "c": 17.219}, "sites": [["Y", "2a", 0, 0, 0], ["Zn", "2c", "1/3", "2/3", 0.25], ["Zn", "4f", "1/3", "2/3", 0.6329], ["N", "2d", "1/3", "2/3", 0.75], ["N", "4f", "1/3", "2/3", 0.0802]], "relaxed_in": "r²SCAN", "starting_structure": "a guess, made by putting other elements into a structure that a learned potential had relaxed, and scaling its cell"}, "values": {"host_band_gap_eV": 1.84, "stable_charges": [1, 0], "transition_levels": [{"charges": "+1/0", "above_valence_band_eV": 1.84, "below_conduction_band_eV": 0.0, "kind": "shallow donor"}]}, "ground_state": {"method": "r²SCAN", "program": "our DFT code", "energy_above_hull_meV_per_atom": 0, "magnetic_order": "none"}, "notes_on_the_results": {"notes": ["VASP then ran HSE06 on two of the defect's structures and on the perfect cell, with the atoms held. Those are the states that were stable in r²SCAN or might become so, and the hybrid hasn't tested any other charge. The valence-band top is the perfect cell's highest level, moved by r²SCAN's step from its k-point to the true top, and the gap of 1.8 eV is HSE06's by our DFT code.", "As the Fermi level rises through the gap, the defect's charge goes from +1 to 0. (+1/0) is shallow: no deeper state of its electron was found, and a hydrogen-like model with a calculated band mass of 0.18 free-electron masses binds it by under 0.01 eV. No negative state was found to be stable in the gap.", "Counting from the valence-band top, the study from r²SCAN's energies, in the same gap, has (+1/0) shallow, under 0.01 eV from the conduction-band bottom by a hydrogen-like model.", "At a charge of +1, it has 4 N at 1.88 to 2.13 Å, where Zn had 3 N at 1.96 Å, and lies 0.4 Å off the site.", "In HSE06 some of the charge is in a band at a charge of 0, so that state is left out.", "At a charge of −1 the extra electrons spread widely from each of the search's usual starting structures that settled in PBEsol, whose conduction band lies too low. So three distorted starting structures were relaxed again at a k-point where that band lies 0.38 eV higher. None gave a settled structure with those electrons localised in the gap. A DX centre isn't ruled out.", "These further numbers aren't settled. A state at a charge of 0 isn't counted, since some of the charge is in a band. If it is counted, then by HSE06's own states, at +1 and 0, (+1/0) lies 0.77 eV inside the conduction band. The energy of so spread an electron depends on the cell. At its one k-point, the perfect crystal's lowest empty level lies 1.05 eV above the conduction-band bottom, and the electron gains up to 0.08 eV by exchange with itself.", "The remaining notes are on the crystal's structure and ground state.", "At its size, the gap in r²SCAN is typically 20 to 40% too narrow, by our tests, and can be under half the real one."]}, "run_times": {"this_property": ["Our DFT code, r²SCAN single point (14 atoms, 98 k-points): 8 s on 4 vCPUs (AMD EPYC).", "Our DFT code, HSE06 single point (14 atoms, 128 k-points): 29 s on 16 vCPUs (AMD EPYC).", "Our DFT code, r²SCAN single point with band energies (14 atoms, 162 k-points, bands at 4 k-points): 10 s on 4 vCPUs (AMD EPYC).", "Our DFT code, r²SCAN DFPT Γ-point phonons, permittivity and Born charges with their ground state (14 atoms, 162 k-points, 507-point k-mesh for the density and further k-points of its own for the field's response): 88 s on 16 vCPUs (AMD EPYC).", "pydefect, finite-size charge corrections, 11 runs: 2 to 4 s each on 4 vCPUs, summing to 31 s.", "Its runs, timed or not, include those on the perfect crystal, and the semilocal search for the defect's structures."]}}